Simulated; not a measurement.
{"formula": "In2Sn3F8", "space_group": "C2/c", "property": "large polarons", "method": {"name": "r²SCAN+rVV10, by Fröhlich's model and Feynman's solution of it, from the band masses, the Born charges and the vibrations at Γ, with the response to a field in r²SCAN", "program": "dft", "known_error": "In our tests on six simple semiconductors and halides, the electrons' coupling lay within 20% of the value that follows from measurements in five (listed by Devreese, arXiv:cond-mat/0004497) and was half of it in CuCl (whose measured phonon we took from memory), and holes, edges of d or f bands and compounds of Pb, Bi or Po weren't tested."}, "notes": ["Spin–orbit coupling is left out. Where an edge is made of the levels of In or Sn, other than s levels, it can change that carrier's mass severalfold, and the other values change with the mass.", "Masses are in electron masses, at the polar phonons' energy from each band edge, and α is the Fröhlich coupling. The model leaves out short-range forces, which can trap a carrier whatever its α.", "Here k is in the reciprocal vectors of the cell that is given.", "The remaining notes are on the crystal's structure and ground state.", "The gap of a halide in r²SCAN+rVV10 is typically 25 to 35% too narrow, by our tests."], "caution": "Some of these results are doubtful; see the notes after them.", "structure": {"cell": {"a": 12.063, "b": 7.823, "c": 12.432, "beta": 103.98}, "sites": [["In", "8f", 0.2716, 0.1696, 0.3565], ["Sn", "4e", 0, 0.9228, 0.25], ["Sn", "8f", 0.1179, 0.2128, 0.0393], ["F", "8f", 0.0862, 0.0983, 0.3657], ["F", "8f", 0.1359, 0.0365, 0.1777], ["F", "8f", 0.2014, 0.3572, 0.1729], ["F", "8f", 0.227, 0.4027, 0.9614]], "relaxed_in": "r²SCAN+rVV10", "starting_structure": "a calculated one from the Alexandria database"}, "values": {"electron_frohlich_coupling": null, "electron_polaron_binding_meV": null, "electron_polaron_mass_m_e": null, "hole_frohlich_coupling": null, "hole_polaron_binding_meV": null, "hole_polaron_mass_m_e": null, "mean_longitudinal_polar_phonon_meV": null}, "ground_state": {"method": "r²SCAN+rVV10", "program": "dft", "energy_above_hull_meV_per_atom": 110, "magnetic_order": "none"}, "notes_on_the_results": {"notes": ["A polar vibration is so soft that the coupling depends on small errors in the forces. The lowest polar one lies at 20 cm⁻¹, and its kinetic energy is 53% F, 36% In and 12% Sn. Adding (2.5 meV)² to the square of each vibration's energy changes the coupling by more than our limit of 8%.", "ε∞ is 3.32 and ε₀ is too large to be sure of, and 1/ε∞ − 1/ε₀, as a mean over directions, is 0.241. The longitudinal polar modes that screen most lie between 8 and 58 meV. One mean stands for them only roughly. Of all this, only ε∞ counts as a value.", "Electrons, at a point near k = (0.77, 0, 0.24): the conductivity mass is 0.74, and α uses ⟨√m⟩² = 0.74. Summed over the polar modes, α is 5.21, and with a mean phonon of 26 meV the length √(ħ/2mω) is 14.1 Å. The polaron is bound by 144 meV, and its mass is 3.3. None of these numbers for the electrons counts as a value, since they rest on that soft vibration.", "Holes, at a point near k = (0.3, 0.05, −0.15): the conductivity mass is 2.1, and α uses ⟨√m⟩² = 2.6. Summed over the polar modes, α is 9.78, and with a mean phonon of 26 meV the length √(ħ/2mω) is 7.4 Å. The polaron is bound by 341 meV, and its mass is 800. With the band's anisotropy, the coupling is taken to add to the polaron's mass as α = 12.82 would in a round band. By direction and band, the masses run from about 0.92 to 7.6 or more, so one mass stands for them only roughly. The polaron's binding and mass are unsure, since so strongly coupled a carrier may well trap itself and hop, which a large polaron's model doesn't describe. None of these numbers for the holes counts as a value, since they rest on that soft vibration.", "The lowest vibration at Γ, at 20 cm⁻¹, is too near zero to tell whether the crystal would distort.", "The remaining notes are on the crystal's structure and ground state.", "The crystal's relaxation moved far from the starting structure.", "The crystal's strongest bonds, judged by their lengths, formed chains before its relaxation, and now form a three-dimensional network.", "Started from a learned potential's guess instead, DFT relaxes the crystal into another form, with space group C2/c and 19.93 Å³ per atom, which is 18 meV per atom lower, and which the energy above the hull doesn't count."]}, "run_times": {"this_property": ["r²SCAN+rVV10 finite-difference Γ-point phonons with their ground state (26 atoms, 18 k-points): 4.0 min on 16 vCPUs (Intel Xeon).", "r²SCAN DFPT permittivity and Born charges with their ground state (26 atoms, 18 k-points, further k-points of its own for the field's response): 39 s on 16 vCPUs (AMD EPYC).", "r²SCAN+rVV10 single point with band energies, 2 runs (26 atoms, 18 k-points): 83 s (bands at 197 k-points) and 83 s (bands at 393 k-points) on 16 vCPUs (Intel Xeon).", "r²SCAN+rVV10 single point with band energies, 2 runs (26 atoms, 18 k-points, bands at 1 k-point): 18 to 19 s each on 4 vCPUs (Intel Xeon).", "Together these used 2.0 vCPU-hours."]}}